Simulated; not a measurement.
{"property": "hyperfine couplings of a paramagnetic defect, as ESR and ENDOR would see them", "host": "monoclinic HfO₂", "formula": "HfO2", "defect": "P on a site of O", "symbol": "P_O", "charge": 0, "spin_S": "1/2", "lies_on": "site 2 of O's 2 kinds (3 Hf at a mean 2.08 Å in the crystal)", "method": "Every coupling is calculated by DFT, and not measured, in the plane-wave PAW program VASP 6.6.1 (a patched build), with the tensors as in Szász, Hornos, Marsman and Gali (Phys. Rev. B 88, 075202). Each is under its method's name: the screened hybrid HSE06; DD-PBE0, an unscreened hybrid with a share of 1/ε∞ = 0.22 of exact exchange (with ε∞ from r²SCAN in our DFT code); the meta-GGA r²SCAN; or the GGA PBEsol. With less exact exchange a trapped carrier tends to spread further. The cell has 144 sites, on r²SCAN's lattice from our DFT code, with the Γ point alone, a cutoff of 400 eV and the PAW files Hf_sv, O and P_GW. The starting structure and the spin came from an earlier search over sites, shapes and spins, in r²SCAN and HSE06 in our DFT code. HSE06 relaxed it at that spin, aiming at forces under 0.05 eV/Å. Each method was then made self-consistent at that one structure and spin, from HSE06's orbitals. The contact term includes VASP's perturbative term for the core's polarisation at O, which VASP finds with a GGA's potential in every method. It leaves out the frozen core's polarisation at Hf and P. No quadrupole coupling is given for Hf, as the field gradient there depends too much on the PAW file or on spin–orbit coupling. The calculation is scalar-relativistic, with no spin–orbit coupling, and so has no g shift and no orbital term. It has no vibrations either. Nuclear spins, moments and abundances are from EasySpin's table, after Stone (IAEA INDC(NDS)-0658 and 0650).", "lab_check": "For nuclei other than transition-metal guests' own, the method passed its check against 73 measured couplings of 45 centres: HSE06's median error in a coupling's size was 7%, with 65 within 30%. DD-PBE0's was 7%, r²SCAN's 10% and PBEsol's 19%. HSE06's median error in 16 measured quadrupole couplings' sizes was 8%, and 58 of 71 centres had the point group of their source's model. Signs weren't checked, and many of the measured values were read from abstracts or from others' tables. Another 8 measured centres have no finished calculation.", "known_error": "In tests in HSE06 on a few centres, the largest coupling of the atom with the most spin changed by up to 7% in a cell twice as large (5 centres, in SiC, AlN, Si₃N₄ and HfO₂), by up to 3% with a higher cutoff and finer grids (9 centres), and by under 1% when relaxed further (10). In the first two of those tests, weaker couplings changed by up to 11% and 6%. All of those were at the Γ point. For five more centres in smaller cells of InGaZnO₄, In₂O₃ and ZnO, three of them at a mean-value point, the higher cutoff and finer grids changed none by over 4%. In narrower gaps the spin reaches further, and the errors are larger: for Se⁺ in Si, in PBEsol, 512 sites on a mesh changed the nearest Si's coupling by about 20%, and a weaker one by over a factor of two. Each PAW file was tested on a few small radicals or free ions, against all-electron X2C in PySCF in the same functional, with the coupling's operator by our own code. Each isotope below has VASP's error in a for the worst test with s-like spin, and for the worst with pure p or d spin, whose a comes from polarisation alone, where there was such a test. Those errors are percentages of the all-electron HSE06 value, and a positive one lies on the side away from zero. With p or d spin, much of r²SCAN's and PBEsol's difference from HSE06 in a is this error in the core's treatment, so b and the atoms' spins compare the functionals more fairly. The field gradients weren't tested in that way. Quadrupole couplings of B, Zn, Ga, Ge and In may be somewhat off. Searching 47 defects again, with three times the random moves, found a state that was over 0.1 eV lower at 5 of their 154 stable charges (3%), all in oxides.", "definitions": "Couplings are for H = S·A·I, with the state's whole spin S, and include the sign of the isotope's magnetic moment. The isotropic part a is the contact term. The axial part b is half of the dipolar principal value of largest size, so an axial tensor has a + 2b along its axis and a − b across it. At g = 2, 28.0 MHz splits a line by 1 mT. Vzz is the electric field gradient's principal value of largest size, and η is |Vxx − Vyy|/|Vzz|. In the methods other than HSE06, b and Vzz are from the principal values whose axes lie nearest to HSE06's. An atom's spin is the net spin, in electrons, of all the space that is nearer to it than to any other atom, so a vacancy's is shared among its neighbours. The parts by angular momentum are those within its PAW sphere, which misses much of a diffuse orbital and can take in some of a neighbour's. Places are in Å from the defect's middle. They and the axes are in the Cartesian frame of the primitive cell below. A small v is a vacancy.", "notes": ["In the search this charge was never the lowest, at any Fermi level in the gap, so it would be seen only out of equilibrium, as after light or irradiation.", "A list of an atom's neighbours stops at twelve, so more can lie within its range of lengths."], "structure_in_HSE06": {"in_words": "One P lies 0.96 Å from a 3-fold site of O, with 4 Hf at 2.42 to 2.78 Å and 8 O at 2.59 to 2.99 Å.", "atoms_as_element_x_y_z_spin": ["P 0.00 0.00 0.00 0.62", "Hf 2.26 0.70 -0.50 0.00", "Hf -1.09 -2.19 0.00 0.05", "O 1.02 2.38 0.09 0.04", "O -0.33 -1.62 2.04 0.06", "Hf -0.46 0.21 -2.70 0.04", "O -1.54 1.75 -1.50 0.08", "Hf -1.28 0.15 2.46 -0.01", "O -2.02 -1.00 -1.72 0.01", "O -2.03 1.68 1.13 0.02", "O -2.61 -0.94 0.93 0.00", "O 2.71 -0.85 0.90 0.03", "O 1.32 1.21 -2.39 0.02"]}, "spin_on_all_atoms_by_element": {"HSE06": {"Hf": 0.09, "O": 0.29, "P": 0.62}, "DD-PBE0": {"Hf": 0.09, "O": 0.29, "P": 0.62}, "r²SCAN": {"Hf": 0.09, "O": 0.3, "P": 0.61}, "PBEsol": {"Hf": 0.11, "O": 0.33, "P": 0.56}}, "isotopes": {"³¹P": {"I": "1/2", "γ/2π_MHz/T": 17.251, "natural_abundance_percent": 100.0, "tests_on_radicals": {"with s-like spin": {"all_electron_a_in_HSE06_MHz": 1159, "VASP's_error_percent": {"HSE06": 2, "r²SCAN": -4, "PBEsol": 3}}, "with pure p spin": {"all_electron_a_in_HSE06_MHz": 131, "VASP's_error_percent": {"HSE06": 14, "r²SCAN": -21, "PBEsol": 31}}, "VASP's_error_in_b_in_HSE06_percent": -1}}, "¹⁷⁷Hf": {"I": "7/2", "γ/2π_MHz/T": 1.728, "Q_barn": 3.37, "natural_abundance_percent": 18.6, "tests_on_radicals": {"with pure d spin": "none", "with s-like spin": {"all_electron_a_in_HSE06_MHz": 511, "VASP's_error_percent": {"HSE06": 10, "r²SCAN": 10, "PBEsol": 12}}, "VASP's_error_in_b_in_HSE06_percent": -7}}, "¹⁷O": {"I": "5/2", "γ/2π_MHz/T": -5.774, "Q_barn": -0.0256, "natural_abundance_percent": 0.038, "tests_on_radicals": {"with s-like spin": {"all_electron_a_in_HSE06_MHz": -275, "VASP's_error_percent": {"HSE06": 3, "r²SCAN": 15, "PBEsol": 6}}, "with pure p spin": {"all_electron_a_in_HSE06_MHz": -58.8, "VASP's_error_percent": {"HSE06": 5, "r²SCAN": 69, "PBEsol": 19}}, "VASP's_error_in_b_in_HSE06_percent": 2}}}, "about_the_shells": "No symmetry was imposed on the runs. The approximate point group has those of the crystal's operations that keep the nearby atoms within 0.07 Å (0.2 Å in a flexible network, if its bonds match), and the main spins and their couplings within 15%, in HSE06 or on a mesh if one was run. Spins and tensors are averaged over it, since the supercell and its k-point often have less symmetry than the defect. Where they split like nuclei by more than that, the group found is too low. A shell is the nuclei of one element that lie about as far from the defect's middle and whose principal values match within about 5% of the largest, by symmetry or by chance. Its values are their mean, and its place, neighbours and axis are those of one of them. Only the defect's own atoms, those with the most spin and the most strongly coupled are given, and none that lies nearly as close to the defect's image in the next cell. The values are for one frozen structure, whose spin can be gathered on fewer atoms than ESR finds. A real centre that hops or tunnels between like distortions shows their average, and one on another of the host's sites may differ.", "approximate_point_group": "C1", "shells": [{"nucleus": "³¹P", "count": 1, "role": "the defect's own and the one with the most spin in HSE06", "place_Å": "0.00 0.00 0.00", "neighbours": "4 Hf at 2.42 to 2.78 Å and 3 O at 2.59 to 2.76 Å", "spin_on_each_atom": {"HSE06": 0.622, "DD-PBE0": 0.618, "r²SCAN": 0.613, "PBEsol": 0.564}, "spin_in_its_sphere_in_HSE06": {"s": 0.013, "p": 0.364, "d": 0.005}, "isotropic_a_MHz": {"HSE06": 128, "DD-PBE0": 118, "r²SCAN": 205, "PBEsol": 132}, "axial_b_MHz": {"HSE06": 241, "DD-PBE0": 240, "r²SCAN": 237, "PBEsol": 219}, "principal_values_in_HSE06_MHz": [609, -116, -110], "axis_of_b_in_HSE06": "-0.42 0.81 -0.40"}, {"nucleus": "¹⁷⁷Hf", "count": 1, "place_Å": "-1.09 -2.19 0.00", "from_the_nearest_atom_with_the_most_spin_Å": 2.45, "neighbours": "6 O at 2.06 to 2.28 Å and 1 P at 2.45 Å", "spin_on_each_atom": {"HSE06": 0.054, "DD-PBE0": 0.054, "r²SCAN": 0.053, "PBEsol": 0.054}, "spin_in_its_sphere_in_HSE06": {"s": 0.002, "p": 0.004, "d": 0.035}, "isotropic_a_MHz": {"HSE06": 75.6, "DD-PBE0": 75.3, "r²SCAN": 72.4, "PBEsol": 69.7}, "axial_b_MHz": {"HSE06": 7.35, "DD-PBE0": 7.4, "r²SCAN": 7.11, "PBEsol": 7.38}, "principal_values_in_HSE06_MHz": [90.3, 68.8, 67.8], "axis_of_b_in_HSE06": "0.55 0.83 -0.11"}, {"nucleus": "¹⁷O", "count": 1, "place_Å": "-1.54 1.74 -1.50", "from_the_nearest_atom_with_the_most_spin_Å": 2.76, "neighbours": "4 Hf at 2.16 to 2.24 Å", "spin_on_each_atom": {"HSE06": 0.076, "DD-PBE0": 0.077, "r²SCAN": 0.077, "PBEsol": 0.079}, "spin_in_its_sphere_in_HSE06": {"s": 0.005, "p": 0.051}, "isotropic_a_MHz": {"HSE06": -40.6, "DD-PBE0": -40.0, "r²SCAN": -43.9, "PBEsol": -34.4}, "core's_part_of_a_in_HSE06_MHz": 8.22, "axial_b_MHz": {"HSE06": -10.4, "DD-PBE0": -10.4, "r²SCAN": -10.7, "PBEsol": -10.5}, "principal_values_in_HSE06_MHz": [-61.4, -30.3, -30.3], "axis_of_b_in_HSE06": "-0.57 0.63 -0.53", "quadrupole_coupling_eQVzz/h_MHz": {"HSE06": -0.54, "DD-PBE0": -0.54, "r²SCAN": -0.54, "PBEsol": -0.58}, "η_in_HSE06": 0.54}, {"nucleus": "¹⁷O", "count": 1, "place_Å": "-0.33 -1.62 2.04", "from_the_nearest_atom_with_the_most_spin_Å": 2.63, "neighbours": "3 Hf at 2.02 to 2.25 Å", "spin_on_each_atom": {"HSE06": 0.062, "DD-PBE0": 0.063, "r²SCAN": 0.064, "PBEsol": 0.07}, "spin_in_its_sphere_in_HSE06": {"s": 0.002, "p": 0.049}, "isotropic_a_MHz": {"HSE06": -16.9, "DD-PBE0": -16.4, "r²SCAN": -19.5, "PBEsol": -12.6}, "core's_part_of_a_in_HSE06_MHz": 8.26, "axial_b_MHz": {"HSE06": -9.98, "DD-PBE0": -10.1, "r²SCAN": -10.3, "PBEsol": -10.6}, "principal_values_in_HSE06_MHz": [-36.9, -7.08, -6.83], "axis_of_b_in_HSE06": "-0.34 -0.59 0.73", "quadrupole_coupling_eQVzz/h_MHz": {"HSE06": 0.78, "DD-PBE0": 0.73, "r²SCAN": 0.59, "PBEsol": 0.39}, "η_in_HSE06": 0.49}, {"nucleus": "¹⁷⁷Hf", "count": 1, "place_Å": "-0.46 0.21 -2.70", "from_the_nearest_atom_with_the_most_spin_Å": 2.75, "neighbours": "6 O at 2.03 to 2.24 Å and 1 P at 2.75 Å", "spin_on_each_atom": {"HSE06": 0.036, "DD-PBE0": 0.036, "r²SCAN": 0.035, "PBEsol": 0.036}, "spin_in_its_sphere_in_HSE06": {"s": 0.001, "p": 0.001, "d": 0.022}, "isotropic_a_MHz": {"HSE06": 23.3, "DD-PBE0": 23.1, "r²SCAN": 21.4, "PBEsol": 20.7}, "axial_b_MHz": {"HSE06": 3.0, "DD-PBE0": 3.02, "r²SCAN": 2.85, "PBEsol": 2.86}, "principal_values_in_HSE06_MHz": [29.3, 20.5, 20.2], "axis_of_b_in_HSE06": "0.32 -0.10 0.94"}, {"nucleus": "¹⁷O", "count": 1, "place_Å": "1.02 2.38 0.09", "from_the_nearest_atom_with_the_most_spin_Å": 2.59, "neighbours": "3 Hf at 2.06 to 2.17 Å", "spin_on_each_atom": {"HSE06": 0.036, "DD-PBE0": 0.036, "r²SCAN": 0.038, "PBEsol": 0.041}, "spin_in_its_sphere_in_HSE06": {"s": 0.002, "p": 0.028}, "isotropic_a_MHz": {"HSE06": -13.6, "DD-PBE0": -13.3, "r²SCAN": -15.1, "PBEsol": -11.2}, "core's_part_of_a_in_HSE06_MHz": 4.57, "axial_b_MHz": {"HSE06": -5.79, "DD-PBE0": -5.85, "r²SCAN": -6.21, "PBEsol": -6.3}, "principal_values_in_HSE06_MHz": [-25.2, -7.89, -7.75], "axis_of_b_in_HSE06": "0.59 0.80 0.15", "quadrupole_coupling_eQVzz/h_MHz": {"HSE06": 1.31, "DD-PBE0": 1.27, "r²SCAN": 1.12, "PBEsol": 0.97}, "η_in_HSE06": 1.0}, {"nucleus": "¹⁷O", "count": 1, "place_Å": "2.71 -0.85 0.90", "from_the_nearest_atom_with_the_most_spin_Å": 2.98, "neighbours": "4 Hf at 2.14 to 2.31 Å", "spin_on_each_atom": {"HSE06": 0.026, "DD-PBE0": 0.026, "r²SCAN": 0.027, "PBEsol": 0.027}, "spin_in_its_sphere_in_HSE06": {"s": 0.002, "p": 0.016}, "isotropic_a_MHz": {"HSE06": -14.1, "DD-PBE0": -13.9, "r²SCAN": -15.3, "PBEsol": -12.3}, "core's_part_of_a_in_HSE06_MHz": 2.52, "axial_b_MHz": {"HSE06": -3.41, "DD-PBE0": -3.42, "r²SCAN": -3.63, "PBEsol": -3.48}, "principal_values_in_HSE06_MHz": [-20.9, -10.8, -10.6], "axis_of_b_in_HSE06": "0.97 -0.13 0.22", "quadrupole_coupling_eQVzz/h_MHz": {"HSE06": -0.97, "DD-PBE0": -0.97, "r²SCAN": -0.96, "PBEsol": -0.93}, "η_in_HSE06": 0.54}, {"nucleus": "¹⁷O", "count": 1, "place_Å": "0.79 -3.01 0.17", "from_the_nearest_atom_with_the_most_spin_Å": 3.12, "neighbours": "3 Hf at 2.06 to 2.15 Å", "spin_on_each_atom": {"HSE06": 0.028, "DD-PBE0": 0.028, "r²SCAN": 0.028, "PBEsol": 0.029}, "spin_in_its_sphere_in_HSE06": {"s": 0.001, "p": 0.014}, "isotropic_a_MHz": {"HSE06": -8.71, "DD-PBE0": -8.59, "r²SCAN": -10.4, "PBEsol": -7.43}, "core's_part_of_a_in_HSE06_MHz": 2.38, "axial_b_MHz": {"HSE06": -3.14, "DD-PBE0": -3.16, "r²SCAN": -3.36, "PBEsol": -3.19}, "principal_values_in_HSE06_MHz": [-15.0, -5.67, -5.46], "axis_of_b_in_HSE06": "0.16 0.96 -0.21", "quadrupole_coupling_eQVzz/h_MHz": {"HSE06": -0.81, "DD-PBE0": -0.78, "r²SCAN": -0.67, "PBEsol": -0.64}, "η_in_HSE06": 0.6}], "agreement_between_methods": {"about": "Each is against HSE06. The overlap is 1 − Σ|s − s′|/Σ(|s| + |s′|) over all atoms, and is 1 where their spins are the same. The counts and the mean are over the shells above that have a principal value of 5 MHz or more in HSE06, and the mean is of the changes' sizes, in the principal value whose axis lies nearest to that of HSE06's largest. DD-PBE0 has nearly HSE06's share of exact exchange in this host, so their agreement is little test.", "DD-PBE0": {"overlap_of_the_atoms'_spins": 1.0, "shells_with_the_same_sign_of_a": "8 of 8", "same_strongest_shell": true, "mean_change_in_the_largest_principal_value_percent": 1}, "r²SCAN": {"overlap_of_the_atoms'_spins": 0.99, "shells_with_the_same_sign_of_a": "8 of 8", "same_strongest_shell": true, "mean_change_in_the_largest_principal_value_percent": 9}, "PBEsol": {"overlap_of_the_atoms'_spins": 0.94, "shells_with_the_same_sign_of_a": "8 of 8", "same_strongest_shell": true, "mean_change_in_the_largest_principal_value_percent": 8}}, "host_crystal": {"space_group": "P2_1/c", "primitive_cell_Å": ["5.1136 0.0000 -0.0068", "0.0000 5.1816 0.0000", "-0.8647 0.0000 5.2237"], "supercell_matrix": [[-1, 2, -1], [1, 2, 1], [2, -1, -1]], "nearest_image_Å": 12.4}, "run_times": ["a rough start in PBEsol or PBEsol+U, an HSE06 relaxation, and the couplings in HSE06 and then in the three other methods, in VASP (144 atoms): 9,819 s on 16 vCPUs (AMD EPYC)."]}